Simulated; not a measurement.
{"formula": "Y2Ru2Ga2C", "space_group": "C2/m", "property": "Bader charges", "method": {"name": "r²SCAN, with Bader's analysis of the density", "program": "our DFT code", "known_error": "In our tests on over 100 crystals, our DFT code's and VASP's mean charges of an element differed by 0.01 e in the median, and by about 0.3 e at most, in perchlorates, where our DFT code's match a calculation with all the electrons."}, "notes": ["A Bader charge is not an oxidation state: in a salt it's usually smaller, and in an alloy it also counts how the atoms share the space.", "Our own script averages the atoms' charges, and gives any maximum of the density on a bond between two like atoms of a non-metal or metalloid to those atoms.", "Electrons between the atoms, as in an electride, count as an atom's unless the density has a maximum there."], "structure": {"cell": {"a": 11.037, "b": 4.07, "c": 7.029, "beta": 128.22}, "sites": [["Y", "4i", 0.4383, 0, 0.7091], ["Ru", "4i", 0.1983, 0, 0.0937], ["Ga", "4i", 0.1514, 0, 0.6949], ["C", "2a", 0, 0, 0]], "relaxed_in": "r²SCAN", "starting_structure": "a calculated one from the Alexandria database"}, "values": {"mean_charges_e": {"Y": 1.76, "Ru": -0.64, "Ga": -0.5, "C": -1.23}, "mean_basin_volumes_Å3": {"Y": 15.6, "Ru": 20.5, "Ga": 19.5, "C": 12.8}}, "ground_state": {"method": "r²SCAN", "program": "our DFT code", "energy_above_hull_meV_per_atom": 0, "magnetic_order": "none"}, "run_times": {"this_property": ["Our DFT code, r²SCAN single point with Bader charges (7 atoms, 720 k-points): 13 s on 16 vCPUs (AMD EPYC)."]}}